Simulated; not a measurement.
{"formula": "CrCoP2", "space_group": "Pmc2_1", "property": "Bader charges", "method": {"name": "r²SCAN, with Bader's analysis of the density", "program": "our DFT code", "known_error": "In our tests on over 100 crystals, our DFT code's and VASP's mean charges of an element differed by 0.01 e in the median, and by about 0.3 e at most, in perchlorates, where our DFT code's match a calculation with all the electrons."}, "notes": ["Sites are numbered by element in the order of the structure's list, and are given only where an element's atoms differ by 0.05 e or more.", "A Bader charge is not an oxidation state: in a salt it's usually smaller, and in an alloy it also counts how the atoms share the space.", "Our own script averages the atoms' charges, and gives any maximum of the density on a bond between two like atoms of a non-metal or metalloid to those atoms.", "Electrons between the atoms, as in an electride, count as an atom's unless the density has a maximum there.", "The remaining notes are on the crystal's structure and ground state.", "r²SCAN puts the magnetic metals Cr, Fe and Co too low in energy beside many of their compounds, so one that has been made can seem unstable, most of all where that element is among its competing phases.", "r²SCAN can give a metal moments that are too large, or that the real one lacks, and can choose the wrong order."], "structure": {"cell": {"a": 3.195, "b": 5.767, "c": 5.205}, "sites": [["Cr", "2a", 0, 0.0501, 0], ["Co", "2b", 0.5, 0.4504, 0.0031], ["P", "2a", 0, 0.3317, 0.3135], ["P", "2b", 0.5, 0.1884, 0.69]], "relaxed_in": "r²SCAN", "starting_structure": "a calculated one, made by putting other elements into a structure from the Materials Project or the Crystallography Open Database and relaxing it with the learned potential PET-OMat"}, "values": {"mean_charges_e": {"Cr": 0.92, "Co": 0.23, "P": -0.57}, "charges_of_unlike_sites_e": {"P1": -0.47, "P2": -0.68}, "mean_basin_volumes_Å3": {"Cr": 9.2, "Co": 9.8, "P": 14.5}}, "ground_state": {"method": "r²SCAN", "program": "our DFT code", "energy_above_hull_meV_per_atom": 33, "magnetic_order": "antiferromagnetic"}, "run_times": {"this_property": ["Our DFT code, r²SCAN single point with Bader charges (16 atoms, 504 k-points, spin-polarised): 59 s on 16 vCPUs (AMD EPYC)."]}}